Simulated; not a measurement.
{"formula": "K3AsSe4", "space_group": "Pnma", "property": "electric field gradients and quadrupole couplings", "method": {"name": "r²SCAN+rVV10", "program": "dft", "known_error": "In our tests on 74 crystals, 83 quadrupole couplings of various elements lay typically 10% from the measured ones, and within 25% four times in five, though small ones can be far off."}, "notes": ["The gradients are for atoms at rest. Vzz is the tensor's principal value of largest size. A coupling is the size of eQVzz/h, for the isotope's tabulated quadrupole moment Q (Stone, IAEA, INDC(NDS)-0833, 2021). A site's number counts its element's sites in the structure's order.", "The remaining notes are on the crystal's structure and ground state.", "The gap in r²SCAN+rVV10 is typically 20 to 30% too narrow, by our tests."], "caution": "Some of these results are doubtful; see the notes after them.", "structure": {"cell": {"a": 9.366, "b": 10.914, "c": 9.734}, "sites": [["K", "4c", 0.1403, 0.25, 0.0861], ["K", "8d", 0.0627, 0.5449, 0.3057], ["As", "4c", 0.2216, 0.25, 0.5244], ["Se", "4c", 0.0031, 0.25, 0.4074], ["Se", "4c", 0.1797, 0.25, 0.7588], ["Se", "8d", 0.1513, 0.5738, 0.9689]], "relaxed_in": "r²SCAN+rVV10", "starting_structure": "a calculated one from the Materials Project"}, "values": {"sites": {"K1": {"Vzz_1e21_V_per_m2": -1.09, "asymmetry": 0.46, "isotope": "39K", "quadrupole_coupling_size_MHz": 1.59, "highest_NQR_line_MHz": 0.821}, "K2": {"Vzz_1e21_V_per_m2": 1.5, "asymmetry": 0.7, "isotope": "39K", "quadrupole_coupling_size_MHz": 2.19, "highest_NQR_line_MHz": 1.18}, "As": {"Vzz_1e21_V_per_m2": -2.66, "asymmetry": 0.88, "Vzz_axis": "along b", "isotope": "75As", "quadrupole_coupling_size_MHz": 20.0, "highest_NQR_line_MHz": 11.2}, "Se1": {"Vzz_1e21_V_per_m2": 48.3, "asymmetry": 0.0}, "Se2": {"Vzz_1e21_V_per_m2": 50.6, "asymmetry": 0.01}, "Se3": {"Vzz_1e21_V_per_m2": 52.6, "asymmetry": 0.02}}}, "ground_state": {"method": "r²SCAN+rVV10", "program": "dft", "energy_above_hull_meV_per_atom": 0, "magnetic_order": "none"}, "notes_on_the_results": {"notes": ["By Löwdin's projections, As's p orbital along the axis of Vzz holds 0.98 electrons, and the two across it 0.95 each on average. These counts move charge from anions to cations, so they compare only between sites with like neighbours, and to about 0.03 electron. In our tests an imbalance of under 0.2 electron followed the gradient poorly.", "Where the asymmetry is near 1, Vzz's sign and axis say little.", "The remaining notes are on the crystal's structure and ground state.", "Learned potentials relaxed some other structures of this formula and put them higher, and DFT didn't calculate them, so one may still be lower."]}, "run_times": {"this_property": ["r²SCAN+rVV10 single point with electric field gradients (32 atoms, 54 k-points): 35 s on 16 vCPUs (AMD EPYC).", "r²SCAN+rVV10 single point (32 atoms, 54 k-points): 28 s on 16 vCPUs (AMD EPYC).", "Together these used 17 vCPU-minutes."]}}